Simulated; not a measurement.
{"formula": "CsBr", "space_group": "Pm-3m", "property": "the optical frequencies, with the atoms that move in each", "method": {"name": "lattice dynamics at Γ, starting from the crystal as relaxed in revTPSS", "program": "VASP 6.6.1", "run_in": "revTPSS", "as_run": ["VASP calculated the vibrations at Γ from displacements in revTPSS, for the relaxed crystal."], "in_general": "The harmonic frequencies at the zone centre of the primitive cell are calculated in the ground state's own method and magnetic order, for a metal or an insulator. They leave out the longitudinal shift, anharmonicity and the rest of the zone, so they can't show that a crystal is stable. Against 15 or more crystals' measurements, r²SCAN's and HSE06's highest frequency was typically 2 or 3% off, more if soft. Our DFT code gives the force constants, or VASP the forces on displaced atoms, from which our own scripts take them. The scripts impose the crystal's symmetry and the acoustic sum rule, and find the modes."}, "notes": ["VASP calculated the vibrations at Γ from displacements in revTPSS, for the relaxed crystal."], "structure": {"cell": {"a": 4.329}, "sites": [["Cs", "1a", 0, 0, 0], ["Br", "1b", 0.5, 0.5, 0.5]], "relaxed_in": "revTPSS", "starting_structure": "a measured one from the Crystallography Open Database"}, "values": {"lowest_optical_vibration_at_Γ_in_cm⁻¹": 64, "highest_vibration_at_Γ_without_the_longitudinal_shift_in_cm⁻¹": 64}, "notes_on_the_results": {"notes": ["Optical vibrations at Γ in cm⁻¹: 64 (×3). Its kinetic energy is 62% Br and 38% Cs. In a polar crystal these are the transverse frequencies.", "Each element's frequency in cm⁻¹, if one of its atoms moved in every primitive cell, all in step, with the other atoms held, as a root mean square over sites and directions: Cs 39 and Br 51. The root mean square of all the frequencies at Γ, with the three acoustic ones as zero, is 46 cm⁻¹."]}, "run_times": {"this_calculation": ["VASP, revTPSS forces in one displaced cell for Γ phonons, 2 runs (2 atoms, 108 k-points): 19 to 25 s each on 16 vCPUs."]}}